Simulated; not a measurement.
{"formula": "SiO2", "space_group": "Cc", "property": "surface energy and band edges", "of": {"face": "(0 1 0)", "termination": "O, with Si at 0.60 Å beneath it as cut"}, "method": {"name": "r²SCAN on a slab, with HSE06 for the band edges that are marked so", "program": "dft", "known_error": "In our tests on ten faces, ionisation energies were on average 0.4 eV off in HSE06 and 0.8 in r²SCAN, and up to 1.1 and 1.7 too low (MgO), and seven faces' affinities 0.3 and 0.4 eV off on average, and up to 0.9 and 1.2; the surface energy is untested."}, "notes": ["The cut parts groups that share a corner in the crystal, and leaves the bridging O on only one of them. Such a face may bond again in a way that wasn't found, and lie much lower.", "The band edges are the crystal's own, and leave out the face's states in the gap.", "The cut breaks 4.8 Si–O (1.61 Å) bonds per nm², for the two new faces together.", "The slab is bare and stoichiometric. A learned potential (PET-OMat) chose its cut and starting positions, from which r²SCAN relaxed it, with its middle held. A reconstruction may have been missed.", "The remaining notes are on the crystal's structure and ground state.", "The gap in r²SCAN is typically 20 to 30% too narrow, by our tests."], "caution": "Some of these results are doubtful; see the notes after them.", "values": {"surface_energy_J_per_m2": 1.96, "ionisation_energy_eV": 9.5, "electron_affinity_eV": 3.15, "ionisation_energy_hse06_eV": 10.41, "electron_affinity_hse06_eV": 2.91, "gap_at_face_eV": 2.4, "filled_surface_states_above_valence_top_eV": 2.86, "empty_surface_states_below_conduction_bottom_eV": 1.08, "tensile_surface_stress_averaged_over_directions_N_per_m": 0.8, "outer_atoms_move_out_from_slab_middle_A": {"O": -0.2}}, "measured": ["Measured on SiO2 (phase not stated): electron affinity 0.9 eV.", "Measured on SiO2 (amorphous): electron affinity 0.9 eV (300 K, approximate).", "Measured on SiO2 (amorphous): electron affinity 0.9 eV (298 K).", "Measured on SiO2 (amorphous): ionisation energy 9.4 eV.", "Measured on SiO2 (phase not stated): mean surface energy 0.287 J/m² (surface free energy in vacuo).", "Measured on SiO2 (phase not stated): mean surface energy 0.3 J/m².", "Measured on SiO2 (amorphous): mean surface energy 0.259 J/m² (296 K, heat of solution)."], "structure": {"cell": {"a": 5.053, "b": 8.613, "c": 8.282, "beta": 91.94}, "sites": [["Si", "4a", 0, 0.1262, 0], ["Si", "4a", 0.0026, 0.2096, 0.6257], ["O", "4a", 0.2995, 0.1562, 0.0661], ["O", "4a", 0.301, 0.2705, 0.6041], ["O", "4a", 0.4402, 0.4433, 0.0183], ["O", "4a", 0.4624, 0.328, 0.313]], "relaxed_in": "r²SCAN", "starting_structure": "a calculated one from the Materials Project", "slab": {"atoms": 60, "thickness_A": 21.5, "surface_cell": {"a": 5.05, "b": 8.28, "gamma": 91.9}}}, "ground_state": {"method": "r²SCAN", "program": "dft", "energy_above_hull_meV_per_atom": 8, "magnetic_order": "none"}, "notes_on_the_results": {"notes": ["The face's states suggest that broken Si–O bonds are left dangling, and a face that rebonds can have a far lower energy and other band edges.", "The gap is wider than any in our tests, so the band edges may be off by more than in those.", "The remaining notes are on the crystal's structure and ground state.", "The crystal lies 8 meV per atom above another structure of this formula, a measured one (COD 9005017) in space group P3_221."]}, "run_times": {"this_property": ["The learned potential PET-OMat, first guess at the structure, which DFT may not use (12 atoms): 10 s on 4 vCPUs (AMD EPYC).", "The learned potential PET-OMat, screening and relaxations of candidate slabs, 3 runs (at most 128 atoms): from 1.9 min (1 face) to 12 min (12 faces) on 16 vCPUs (AMD EPYC), summing to 18 min.", "r²SCAN relaxation in a fixed cell, 8 runs (8 k-points, cell with vacuum): from 14 s (36 atoms, 6 steps) to 90 s (48 atoms, 22 steps) on 16 vCPUs (AMD EPYC), summing to 6.5 min.", "r²SCAN single point, 17 runs: from 14 s (36 atoms, 12 k-points, cell with vacuum) to 4.4 min (72 atoms, 77 k-points, cell with vacuum) on 16 vCPUs (AMD EPYC), summing to 17 min.", "r²SCAN single point, 6 runs: from 14 s (12 atoms, 90 k-points) to 28 s (36 atoms, 6 k-points, cell with vacuum) on 4 vCPUs (AMD EPYC), summing to 2.1 min.", "r²SCAN single point with band energies, 4 runs (bands at 29 k-points, cell with vacuum): from 55 s (60 atoms, 15 k-points) to 1.7 min (72 atoms, 12 k-points) on 16 vCPUs (AMD EPYC), summing to 4.8 min.", "r²SCAN single point with band energies, 2 runs (12 atoms, bands at 1 k-point): 6 s (30 k-points) and 7 s (45 k-points) on 4 vCPUs (AMD EPYC).", "HSE06 single point with band energies (12 atoms, 30 k-points, bands at 1 k-point): 12 s on 16 vCPUs (AMD EPYC).", "HSE06 single point, 4 runs (6 k-points, cell with vacuum): from 3.7 min (36 atoms) to 8.6 min (48 atoms) on 16 vCPUs (AMD EPYC), summing to 23 min.", "Together these used 19 vCPU-hours.", "These runs were for 4 cuts of its faces together."]}}